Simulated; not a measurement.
{"material": "amorphous SiO₂/largely crystalline HfO₂ with an oxide layer of 50% In and 50% Nb", "family": "dipole layers between amorphous silica and largely crystalline hafnia", "design": {"dopant": "Nb", "codopant": "In", "share": 50}, "added_cations_1e14_per_cm2": {"In": 3.63, "Nb": 3.63}, "method": "Learned potentials made this structure. NEP89 quenched the two films, and PET-MAD relaxed them, and then, with every mass set to 25 u, melted the middle of the stack at 5000 K, held it at 3200 K for 4.5 ps, cooled it to 1400 K in 9 ps and then to 100 K, and relaxed it. r²SCAN at 500 eV (PAW, Γ point, dipole correction) then relaxed it for up to 12 steps, towards 0.12 eV/Å. Atoms tagged 0 stayed where the potentials put them, and those tagged 2 moved as one body. The undoped stacks' and crystalline oxides' values were calculated beforehand in the DFT code, with the same PAW files. A threshold shift is the vacuum step of a blank, which is the same stack with a layer of HfO₂, less this stack's.", "check_against_measurements": "This method missed its check: for six elements, differences between mean shifts were 0.32 V off, where 0.25 was allowed and predicting no change gives 0.44. That supports a large change's direction, and not its size. The other quantities are unchecked. No measured shift was compared for In. No measured shift was compared for Nb.", "limits": "There is no silicon channel, gate metal or fixed charge, and the layer was put at the interface by hand. The potentials have no explicit long-range electrostatics. PET-MAD's energies favour large dipoles more than r²SCAN's do, so it probably exaggerates differences between layers. The slab's free faces can set its gap. The melt's height is fixed by an assumed volume for each oxide, which the added thickness mostly repeats.", "note": "This is one small glass. Its step scatters from glass to glass by 0.6 to 1.2 V, depending on the layer, so only the mean of many is a prediction. A state's shares are as the DFT code divides it among the atoms, and another division would give other shares.", "zero_of_the_shifts": "The blank only adds HfO₂ to HfO₂, which should shift nothing, yet its vacuum step lies 0.26 ± 0.05 V from that of the stack with no layer, for an unknown cause. So the zero of these shifts is unsure by about that much, and those from the blank were mostly more negative than the measured ones. This layer's mean shift is negative from the blank and positive from the stack with no layer, so the calculation doesn't show which way it moves a threshold.", "threshold_shift_of_all_cells_V": {"mean": -0.036, "standard_error": 0.068, "cells": 126, "mean_from_the_stack_with_no_layer": 0.229}, "r2SCAN": {"vacuum_step_hafnia_less_silica_eV": -1.456, "slab_gap_eV": 3.292, "highest_filled_state_shares": {"O": 0.94, "Si": 0.0, "Hf": 0.06, "Nb": 0.0, "In": 0.0}, "lowest_empty_state_shares": {"O": 0.33, "Si": 0.0, "Hf": 0.09, "Nb": 0.55, "In": 0.03}, "threshold_shift_V": -0.184, "largest_force_left_eV_per_angstrom": 0.06, "dopants": {"In": {"effective_coordination_number": 4.75, "oxygen_bond_angstrom": 2.114, "share_of_its_oxygens_on_Si": 0.22, "share_of_its_oxygens_on_Hf": 0.56}, "Nb": {"effective_coordination_number": 4.29, "oxygen_bond_angstrom": 1.903, "share_of_its_oxygens_on_Si": 0.24, "share_of_its_oxygens_on_Hf": 0.59}}, "Si_O_Si_bridges": 42, "oxygens_on_one_Si": 11, "O_O_bonds": 0}, "HSE06_on_that_structure": {"vacuum_step_hafnia_less_silica_eV": -1.559, "slab_gap_eV": 4.378}, "structure_from_the_learned_potentials": {"cell_angstrom": [10.5, 10.5, 29.0], "elements": "O O Si O Si O Si O O O O Si O Si O O Si O O O O O O Si O O O O Si O O O Si Si Si O O Si O O Si O Si O O Si Si O O Si O Si Si O Si Si O O O O O O O O O O O Si O O Si Si O O Hf Hf O O O Hf Hf O O O O Hf Hf O Hf O Hf Hf O O O O O O O Hf Hf O O O O O O O O O Hf Hf O O O Hf Hf O O Hf O Hf O O O O Hf O Hf Hf O Hf Hf O O O O O Hf O Hf O O O O O O O O O O Nb O O O O Nb Nb O In In In Nb O In O O O", "tags": "000011001110110101010000001100001000010110110011101011110100011001001010111221221112122122212111212211112111122112121222212221112221122212121221111111111111111111111111", "positions_angstrom": [[2.664, 7.051, 7.27], [5.564, 3.476, 7.741], [6.219, 0.589, 6.771], [2.446, 10.055, 8.681], [1.003, 3.842, 11.241], [6.757, 9.832, 9.544], [6.163, 3.412, 6.241], [1.375, 8.033, 5.237], [8.324, 9.1, 11.412], [7.126, 7.13, 10.005], [10.139, 7.222, 11.952], [8.824, 4.387, 7.059], [4.263, 6.586, 12.192], [3.344, 10.356, 12.007], [7.292, 1.156, 7.883], [8.22, 9.132, 14.487], [5.41, 6.345, 5.747], [4.052, 7.194, 9.586], [6.736, 7.254, 5.438], [0.091, 9.888, 9.957], [0.376, 8.959, 7.489], [8.032, 5.595, 7.739], [9.531, 3.603, 8.299], [0.558, 3.048, 8.321], [3.46, 4.846, 8.32], [6.916, 9.828, 6.037], [6.405, 3.275, 16.316], [6.358, 1.818, 10.379], [0.179, 8.973, 5.89], [4.008, 6.889, 5.053], [3.392, 2.081, 8.341], [5.607, 4.732, 5.424], [6.776, 9.692, 15.103], [7.649, 8.38, 6.229], [3.836, 6.4, 8.197], [9.908, 4.815, 5.918], [5.872, 1.86, 5.774], [9.498, 10.291, 11.073], [5.21, 6.528, 7.346], [1.347, 7.763, 9.74], [5.042, 2.302, 11.161], [7.77, 8.082, 7.839], [4.216, 7.728, 11.086], [9.598, 6.675, 9.418], [9.162, 8.438, 5.591], [3.307, 0.58, 7.719], [8.146, 6.825, 8.764], [6.4, 0.733, 14.487], [7.762, 3.207, 14.1], [0.934, 4.253, 5.813], [1.105, 5.406, 10.734], [4.21, 3.451, 8.605], [7.295, 0.861, 9.488], [0.606, 8.304, 14.333], [1.09, 9.159, 8.93], [6.963, 8.638, 10.6], [0.987, 2.714, 5.191], [4.476, 3.468, 10.212], [1.383, 4.032, 7.342], [1.86, 5.415, 5.18], [4.829, 0.07, 7.467], [1.047, 2.968, 9.839], [8.701, 0.961, 10.275], [2.594, 0.757, 6.264], [7.766, 3.491, 6.259], [4.082, 0.931, 11.141], [0.278, 0.039, 5.384], [2.464, 6.873, 5.65], [5.544, 8.647, 11.381], [0.528, 1.597, 7.573], [0.291, 6.771, 10.514], [1.073, 1.298, 6.043], [5.997, 5.061, 14.467], [0.782, 1.936, 14.464], [8.669, 5.26, 19.83], [2.404, 8.644, 23.526], [0.934, 8.648, 22.132], [3.382, 6.873, 14.726], [8.904, 8.656, 21.925], [2.406, 1.643, 23.525], [8.996, 8.63, 19.827], [10.158, 10.476, 20.224], [7.678, 7.167, 19.505], [1.258, 10.396, 23.947], [9.833, 1.593, 18.089], [2.405, 5.141, 23.523], [10.322, 3.394, 22.41], [9.599, 3.386, 20.061], [7.659, 5.146, 23.51], [3.703, 6.893, 23.896], [5.068, 6.895, 22.42], [0.806, 0.007, 18.376], [3.702, 10.394, 23.901], [4.51, 1.436, 17.693], [1.376, 6.716, 16.685], [5.138, 8.517, 18.292], [8.905, 1.645, 21.928], [2.332, 3.383, 12.042], [0.937, 5.143, 22.127], [5.066, 10.395, 22.423], [3.463, 5.146, 19.82], [1.81, 1.898, 18.419], [5.006, 10.247, 20.256], [1.884, 3.367, 16.454], [3.65, 8.649, 21.94], [4.656, 3.574, 20.234], [10.114, 6.845, 20.312], [5.652, 8.629, 14.637], [7.736, 10.08, 19.413], [6.18, 8.646, 22.127], [5.069, 3.394, 22.42], [0.297, 3.473, 17.774], [6.917, 1.834, 18.961], [6.182, 1.643, 22.133], [9.496, 3.843, 16.133], [10.324, 6.895, 22.409], [3.806, 8.636, 19.854], [8.955, 6.898, 23.878], [6.512, 10.393, 23.945], [7.657, 8.646, 23.512], [8.908, 5.147, 21.925], [7.682, 4.898, 15.696], [1.258, 3.395, 23.947], [8.954, 10.398, 23.888], [3.654, 1.642, 21.939], [2.38, 9.75, 19.13], [5.303, 6.8, 13.883], [1.652, 4.698, 18.936], [7.66, 1.644, 23.516], [10.32, 10.398, 22.413], [3.702, 3.39, 23.896], [5.98, 0.008, 18.447], [8.704, 1.519, 19.757], [6.182, 5.146, 22.126], [6.513, 3.398, 23.941], [1.261, 6.892, 23.941], [4.89, 6.775, 20.289], [8.953, 3.396, 23.881], [0.846, 6.656, 18.596], [3.654, 5.141, 21.94], [6.024, 6.636, 18.379], [0.936, 1.646, 22.131], [6.514, 6.897, 23.94], [6.968, 6.426, 16.667], [3.98, 2.42, 15.177], [7.029, 4.768, 18.933], [7.189, 7.108, 12.9], [10.371, 8.609, 18.313], [2.768, 0.217, 13.396], [6.8, 10.0, 16.682], [9.806, 5.318, 18.191], [6.052, 2.576, 14.5], [10.134, 3.644, 12.061], [1.202, 4.993, 14.243], [4.532, 5.253, 18.101], [10.152, 0.068, 12.478], [1.58, 6.724, 14.87], [2.838, 1.741, 16.805], [2.442, 7.045, 19.687], [9.906, 3.438, 14.057], [5.599, 3.318, 18.348], [2.445, 3.19, 14.024], [8.844, 7.614, 13.388], [5.252, 2.719, 12.704], [0.825, 10.406, 14.157], [9.003, 6.142, 14.531], [3.083, 8.901, 11.446], [1.758, 0.202, 16.436]]}, "structure_after_r2SCAN": {"cell_angstrom": [10.5, 10.5, 29.0], "elements": "O O Si O Si O Si O O O O Si O Si O O Si O O O O O O Si O O O O Si O O O Si Si Si O O Si O O Si O Si O O Si Si O O Si O Si Si O Si Si O O O O O O O O O O O Si O O Si Si O O Hf Hf O O O Hf Hf O O O O Hf Hf O Hf O Hf Hf O O O O O O O Hf Hf O O O O O O O O O Hf Hf O O O Hf Hf O O Hf O Hf O O O O Hf O Hf Hf O Hf Hf O O O O O Hf O Hf O O O O O O O O O O Nb O O O O Nb Nb O In In In Nb O In O O O", "tags": "000011001110110101010000001100001000010110110011101011110100011001001010111221221112122122212111212211112111122112121222212221112221122212121221111111111111111111111111", "positions_angstrom": [[2.664, 7.051, 7.27], [5.564, 3.476, 7.741], [6.219, 0.589, 6.771], [2.446, 10.055, 8.681], [1.074, 3.851, 11.182], [6.813, 9.824, 9.566], [6.163, 3.412, 6.241], [1.375, 8.033, 5.237], [8.4, 9.129, 11.433], [7.231, 7.134, 10.03], [10.214, 7.192, 11.871], [8.824, 4.387, 7.059], [4.371, 6.531, 12.141], [3.42, 10.322, 11.987], [7.292, 1.156, 7.883], [8.383, 9.134, 14.426], [5.41, 6.345, 5.747], [4.106, 7.201, 9.567], [6.736, 7.254, 5.438], [0.121, 9.877, 9.96], [0.376, 8.959, 7.489], [8.032, 5.595, 7.739], [9.531, 3.603, 8.299], [0.558, 3.048, 8.321], [3.46, 4.846, 8.32], [6.916, 9.828, 6.037], [6.505, 3.249, 16.211], [6.391, 1.817, 10.357], [0.179, 8.973, 5.89], [4.008, 6.889, 5.053], [3.392, 2.081, 8.341], [5.607, 4.732, 5.424], [6.928, 9.7, 14.996], [7.649, 8.38, 6.229], [3.836, 6.4, 8.197], [9.908, 4.815, 5.918], [5.872, 1.86, 5.774], [9.546, 10.332, 11.065], [5.21, 6.528, 7.346], [1.409, 7.77, 9.706], [5.069, 2.293, 11.124], [7.77, 8.082, 7.839], [4.301, 7.701, 11.069], [9.677, 6.676, 9.326], [9.162, 8.438, 5.591], [3.307, 0.58, 7.719], [8.191, 6.828, 8.75], [6.568, 0.736, 14.376], [7.859, 3.241, 14.005], [0.934, 4.253, 5.813], [1.192, 5.396, 10.63], [4.21, 3.451, 8.605], [7.331, 0.857, 9.481], [0.664, 8.279, 14.2], [1.104, 9.16, 8.917], [7.048, 8.638, 10.625], [0.987, 2.714, 5.191], [4.504, 3.47, 10.199], [1.383, 4.032, 7.342], [1.86, 5.415, 5.18], [4.829, 0.07, 7.467], [1.072, 2.936, 9.819], [8.744, 0.982, 10.247], [2.594, 0.757, 6.264], [7.766, 3.491, 6.259], [4.124, 0.912, 11.11], [0.278, 0.039, 5.384], [2.464, 6.873, 5.65], [5.626, 8.618, 11.406], [0.528, 1.597, 7.573], [0.359, 6.751, 10.433], [1.073, 1.298, 6.043], [6.104, 5.065, 14.397], [0.916, 1.96, 14.364], [8.697, 5.201, 19.64], [2.394, 8.574, 23.342], [0.923, 8.577, 21.949], [3.516, 6.974, 14.622], [8.894, 8.585, 21.742], [2.396, 1.572, 23.342], [9.005, 8.566, 19.648], [10.184, 10.393, 20.041], [7.689, 7.098, 19.345], [1.248, 10.325, 23.763], [9.868, 1.523, 17.921], [2.395, 5.07, 23.34], [10.311, 3.323, 22.227], [9.634, 3.326, 19.884], [7.648, 5.075, 23.326], [3.693, 6.822, 23.712], [5.058, 6.824, 22.237], [0.82, -0.08, 18.177], [3.692, 10.323, 23.717], [4.536, 1.358, 17.547], [1.513, 6.732, 16.562], [5.157, 8.474, 18.109], [8.894, 1.574, 21.744], [2.402, 3.379, 11.968], [0.926, 5.072, 21.944], [5.056, 10.324, 22.239], [3.486, 5.1, 19.638], [1.85, 1.799, 18.253], [5.002, 10.18, 20.085], [1.983, 3.338, 16.356], [3.64, 8.578, 21.756], [4.678, 3.518, 20.052], [10.123, 6.787, 20.136], [5.795, 8.662, 14.515], [7.741, 10.027, 19.3], [6.17, 8.575, 21.943], [5.059, 3.323, 22.236], [0.365, 3.402, 17.644], [6.953, 1.786, 18.811], [6.172, 1.572, 21.95], [9.588, 3.779, 16.019], [10.313, 6.824, 22.225], [3.822, 8.57, 19.668], [8.945, 6.827, 23.695], [6.502, 10.322, 23.761], [7.647, 8.575, 23.328], [8.898, 5.076, 21.742], [7.778, 4.901, 15.63], [1.248, 3.324, 23.763], [8.943, 10.327, 23.705], [3.644, 1.571, 21.756], [2.391, 9.651, 18.914], [5.445, 6.816, 13.806], [1.674, 4.649, 18.776], [7.65, 1.573, 23.332], [10.31, 10.327, 22.229], [3.692, 3.32, 23.712], [6.014, -0.044, 18.304], [8.74, 1.448, 19.578], [6.172, 5.075, 21.942], [6.503, 3.328, 23.758], [1.25, 6.821, 23.758], [4.908, 6.718, 20.103], [8.943, 3.326, 23.698], [0.868, 6.618, 18.422], [3.644, 5.07, 21.756], [6.05, 6.601, 18.198], [0.926, 1.575, 21.947], [6.504, 6.826, 23.756], [7.022, 6.482, 16.496], [4.078, 2.409, 15.104], [7.084, 4.719, 18.678], [7.326, 7.095, 12.853], [10.364, 8.535, 18.126], [2.859, 0.155, 13.386], [6.925, 9.991, 16.578], [9.843, 5.277, 18.012], [6.177, 2.569, 14.406], [10.2, 3.715, 12.001], [1.37, 5.029, 14.151], [4.558, 5.213, 17.92], [10.218, 0.167, 12.449], [1.724, 6.759, 14.75], [2.881, 1.673, 16.636], [2.452, 6.978, 19.536], [10.012, 3.445, 13.972], [5.627, 3.262, 18.186], [2.579, 3.225, 13.943], [8.986, 7.592, 13.344], [5.292, 2.717, 12.66], [0.888, 10.409, 14.112], [9.131, 6.116, 14.485], [3.168, 8.867, 11.426], [1.765, 0.119, 16.258]]}, "run_times": ["melt and quench of 2 cells with the learned potential PET-MAD, 64 runs (168 atoms): 4,223 to 6,777 s each on 4 vCPUs (AMD EPYC).", "r²SCAN relaxation, 127 runs (168 atoms): 143 to 1,041 s each on 16 vCPUs (AMD EPYC, Intel Xeon).", "HSE06 single point, 4 runs (168 atoms): 606 to 761 s each on 16 vCPUs (AMD EPYC, Intel Xeon)."]}